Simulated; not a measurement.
{"series": "XPS lines: the passivants of one bond (at Si109–Si110, one of the stack's own Si–Si bonds) in a stack of Si₄O₅N₂ on Si(001), by the passivant", "what_changes": "the passivant. The atom with the hole differs too, as each member says", "about": "These values are gathered from the members' own records, and the series may have further members that aren't given here. A pair of members is compared in the methods that have both. The methods disagree on it if two put it in opposite orders, each by more than any stated margin, and it's otherwise too close to tell if one is within that margin. Signs are counted likewise. A percentage is null where the mean size is within the margin. Agreement between methods doesn't show that they're right.", "quantities": [{"quantity": "the change that the defect makes in an atom's Si 2p binding energy, in eV, with the defect in charge 0", "methods_and_checks": ["XPS binding energies by ΔSCF in VASP 6.6.1, with plane waves to 420 eV and PAW potentials, in the screened hybrid HSE06, the meta-GGA r²SCAN and the GGA PBEsol, each self-consistent. A binding energy is the total energy with one core electron taken from one atom, less the ground state's, with the atoms held. The valence electrons relax about the hole. The hole is spherical and has no spin, and the other core electrons are frozen, so there are no multiplets, spin–orbit splittings, satellites or widths. The structures were relaxed beforehand in our DFT code's HSE06. The runs have the one k-point (¼, ¼, ¼). The electron leaves the cell, and the hole's periodic images are removed by this study's own solution of Komsa and Pasquarello's model, with the layers' calculated optical permittivities. That leaves a lone hole at its nearest interface, with the thick layer on each side going on for ever, and with any layer of under 8.5 Å between them as it is. No layer has free carriers. The defect has the lowest form that a search found near its site, from starts that were built by rule or proposed by learned potentials. It's named as it was built, and its bonds show what it became. Only a few of the added and near atoms have a hole. Most near ones were picked for a bond to an added atom or for the largest change of their potential in our DFT code, so they aren't typical. Each charge has the spin that a search for lower electronic states found in our DFT code, and keeps it with the hole. Of the charges that stayed at the defect, those given are up to three that HSE06 has lowest as the Fermi level crosses the gap of Si, with the one at its top, and the neutral one of a bare O vacancy. None under −4 was tried, and those over +4 only for some impurities and added protons. The defect's own images are removed by that model too, with static permittivities, and its cell is lined up with the clean stack at the far atoms. Each binding energy is calculated as a difference from the same line in a gas, and put on an absolute scale by the measured Si 2p at 107.3 eV in SiH₄ (as given in Ozaki, arXiv:1607.05544, 2016). A shift uses no measured value. The valence edge of Si is its bulk's, at the layer's middle in the clean stack, in each functional's own bands, and a crystal's includes spin–orbit coupling. Its distance from this cell's last filled level is our DFT code's, with r²SCAN's for PBEsol. A measurement from the Fermi level is higher by that level's height over the edge. Against measurements, this study's HSE06 values (r²SCAN's at metals) were off on average by 0.32 eV (28.4%) in 55 shifts of atoms at interfaces or defects (with the right sign in 50 of the 51 of 0.3 eV or more), 0.33 eV (12.1%) in 16 shifts between layers (with the right sign in 16 of the 16 of 0.3 eV or more) and 0.42 eV (42% of a typical shift of 1 eV) in 38 lines counted from another element's or from a metal's Fermi level. Our marks are 25% with nine right signs in ten for each of the first two groups, and 0.5 eV for the third. By those, the first misses. Without GeO₂'s values, whose miss led us to change Ge's PAW file, the first group was 0.29 eV (26.6%) off, and the first misses. 49 more measured values have no calculated one. A measured peak's assignment to a bonding is itself often inferred, and some were measured on another shell, as Ga's and Ge's 3d. Of the shifts in the first two groups, Si's 36 were 0.20 eV (10.8%) off. As a test of the frozen core, HSE06's shifts between gas molecules were set against all-electron ΔSCF in PySCF: Si 2p was, on average over 5 shifts, 0.26 eV (12%) too large. Each value is one atom's, in one small model, and atoms of one bonding differ by a few tenths of an eV in a glass. The core is frozen but for the hole."], "members": [{"member": "one of the stack's own Si–Si bonds, with 2 H, 1.0 Å into the Si from interface 1: Si109, 3.1 Å from the defect's centre, with bonds to two Si, one H and one O", "note": "With the defect in charge 0, the stack's own bond Si112–H119 has broken.", "HSE06": -0.1, "r²SCAN": -0.08, "PBEsol": -0.13}, {"member": "one of the stack's own Si–Si bonds, with 2 H, 1.0 Å into the Si from interface 1: Si110, bonded to the added H, with bonds to two Si, one H and one O", "note": "With the defect in charge 0, the stack's own bond Si112–H119 has broken.", "HSE06": -0.03, "r²SCAN": 0.0, "PBEsol": -0.04}, {"member": "one of the stack's own Si–Si bonds, with F, 0.9 Å into the Si from interface 1: Si109, 2.2 Å from the defect's centre, with bonds to two Si, one H and one O", "note": "With the defect in charge 0, the stack's own bond Si112–H119 has broken.", "HSE06": -0.2, "r²SCAN": -0.18, "PBEsol": -0.2}, {"member": "one of the stack's own Si–Si bonds, with F, 0.9 Å into the Si from interface 1: Si110, bonded to the added F, with bonds to two Si, one F and one O", "note": "With the defect in charge 0, the stack's own bond Si112–H119 has broken.", "HSE06": 0.87, "r²SCAN": 0.9, "PBEsol": 0.77}, {"member": "one of the stack's own Si–Si bonds, with O, 0.9 Å into the Si from interface 1: Si109, bonded to the added O, with bonds to two O and two Si", "HSE06": 0.59, "r²SCAN": 0.64, "PBEsol": 0.55}, {"member": "one of the stack's own Si–Si bonds, with O, 0.9 Å into the Si from interface 1: Si110, bonded to the added O, with bonds to two O and two Si", "HSE06": 0.57, "r²SCAN": 0.61, "PBEsol": 0.53}], "agreement": {"margin": 0.1, "all methods": {"on_each_member's_sign": {"agree": 4, "disagree": 0, "too_close_to_tell": 2}, "on_each_pair's_order": {"agree": 12, "disagree": 0, "too_close_to_tell": 3}}, "r²SCAN against HSE06": {"on_each_member's_sign": {"agree": 4, "disagree": 0, "too_close_to_tell": 2}, "on_each_pair's_order": {"agree": 12, "disagree": 0, "too_close_to_tell": 3}, "mean_difference": 0.0317, "mean_absolute_difference_as_percent_of_the_mean_size": 8.1, "mean_absolute_difference_in_changes_between_members_as_percent_of_their_mean_size": 2.6}, "PBEsol against HSE06": {"on_each_member's_sign": {"agree": 4, "disagree": 0, "too_close_to_tell": 2}, "on_each_pair's_order": {"agree": 12, "disagree": 0, "too_close_to_tell": 3}, "mean_difference": -0.0367, "mean_absolute_difference_as_percent_of_the_mean_size": 9.3, "mean_absolute_difference_in_changes_between_members_as_percent_of_their_mean_size": 7.5}}}, {"quantity": "the change that the defect makes in an atom's O 1s binding energy, in eV, with the defect in charge 0", "methods_and_checks": ["XPS binding energies by ΔSCF in VASP 6.6.1, with plane waves to 420 eV and PAW potentials, in the screened hybrid HSE06, the meta-GGA r²SCAN and the GGA PBEsol, each self-consistent. A binding energy is the total energy with one core electron taken from one atom, less the ground state's, with the atoms held. The valence electrons relax about the hole. The hole is spherical and has no spin, and the other core electrons are frozen, so there are no multiplets, spin–orbit splittings, satellites or widths. The structures were relaxed beforehand in our DFT code's HSE06. The runs have the one k-point (¼, ¼, ¼). The electron leaves the cell, and the hole's periodic images are removed by this study's own solution of Komsa and Pasquarello's model, with the layers' calculated optical permittivities. That leaves a lone hole at its nearest interface, with the thick layer on each side going on for ever, and with any layer of under 8.5 Å between them as it is. No layer has free carriers. The defect has the lowest form that a search found near its site, from starts that were built by rule or proposed by learned potentials. It's named as it was built, and its bonds show what it became. Only a few of the added and near atoms have a hole. Most near ones were picked for a bond to an added atom or for the largest change of their potential in our DFT code, so they aren't typical. Each charge has the spin that a search for lower electronic states found in our DFT code, and keeps it with the hole. Of the charges that stayed at the defect, those given are up to three that HSE06 has lowest as the Fermi level crosses the gap of Si, with the one at its top, and the neutral one of a bare O vacancy. None under −4 was tried, and those over +4 only for some impurities and added protons. The defect's own images are removed by that model too, with static permittivities, and its cell is lined up with the clean stack at the far atoms. Each binding energy is calculated as a difference from the same line in a gas, and put on an absolute scale by the measured O 1s at 539.9 eV in H₂O (as given in Huang, J. Chem. Theory Comput., 20, 7990, 2024). A shift uses no measured value. The valence edge of Si is its bulk's, at the layer's middle in the clean stack, in each functional's own bands, and a crystal's includes spin–orbit coupling. Its distance from this cell's last filled level is our DFT code's, with r²SCAN's for PBEsol. A measurement from the Fermi level is higher by that level's height over the edge. Against measurements, this study's HSE06 values (r²SCAN's at metals) were off on average by 0.32 eV (28.4%) in 55 shifts of atoms at interfaces or defects (with the right sign in 50 of the 51 of 0.3 eV or more), 0.33 eV (12.1%) in 16 shifts between layers (with the right sign in 16 of the 16 of 0.3 eV or more) and 0.42 eV (42% of a typical shift of 1 eV) in 38 lines counted from another element's or from a metal's Fermi level. Our marks are 25% with nine right signs in ten for each of the first two groups, and 0.5 eV for the third. By those, the first misses. Without GeO₂'s values, whose miss led us to change Ge's PAW file, the first group was 0.29 eV (26.6%) off, and the first misses. 49 more measured values have no calculated one. A measured peak's assignment to a bonding is itself often inferred, and some were measured on another shell, as Ga's and Ge's 3d. Of the shifts in the first two groups, O's 12 were 0.50 eV (32.1%) off. As a test of the frozen core, HSE06's shifts between gas molecules were set against all-electron ΔSCF in PySCF: O 1s was, on average over 15 shifts, 0.02 eV (1%) off. Each value is one atom's, in one small model, and atoms of one bonding differ by a few tenths of an eV in a glass. The core is frozen but for the hole."], "members": [{"member": "one of the stack's own Si–Si bonds, with F, 0.9 Å into the Si from interface 1: O222, 2.4 Å from the defect's centre, with bonds to two Si", "note": "With the defect in charge 0, the stack's own bond Si112–H119 has broken.", "HSE06": -0.04, "r²SCAN": -0.04, "PBEsol": -0.03}, {"member": "one of the stack's own Si–Si bonds, with O, 0.9 Å into the Si from interface 1: O222, 2.7 Å from the defect's centre, with bonds to two Si", "HSE06": 0.04, "r²SCAN": 0.04, "PBEsol": 0.05}], "agreement": {"margin": 0.1, "all methods": {"on_each_member's_sign": {"agree": 0, "disagree": 0, "too_close_to_tell": 2}, "on_each_pair's_order": {"agree": 0, "disagree": 0, "too_close_to_tell": 1}}, "r²SCAN against HSE06": {"on_each_member's_sign": {"agree": 0, "disagree": 0, "too_close_to_tell": 2}, "on_each_pair's_order": {"agree": 0, "disagree": 0, "too_close_to_tell": 1}, "mean_difference": 0.0, "mean_absolute_difference_as_percent_of_the_mean_size": null, "mean_absolute_difference_in_changes_between_members_as_percent_of_their_mean_size": null}, "PBEsol against HSE06": {"on_each_member's_sign": {"agree": 0, "disagree": 0, "too_close_to_tell": 2}, "on_each_pair's_order": {"agree": 0, "disagree": 0, "too_close_to_tell": 1}, "mean_difference": 0.01, "mean_absolute_difference_as_percent_of_the_mean_size": null, "mean_absolute_difference_in_changes_between_members_as_percent_of_their_mean_size": null}}}]}